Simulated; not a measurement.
{"formula": "Cs2TlCeSe4", "space_group": "P2/m", "property": "band gap", "method": {"name": "HSE06, without phonons or spin–orbit coupling", "program": "dft", "known_error": "We have no test on such magnets, and in our tests on 44 magnetic insulators of 3d metals HSE06 missed the measured gap by 0.7 eV on average."}, "notes": ["Whether the gap is direct is judged in the zone of the magnetic cell, which is twice as large as the crystal's primitive cell and folds its bands.", "Spin–orbit coupling, which is left out, may narrow or close this gap.", "In our tests on 202 insulators with thallium, it took 0.15 eV off the gap in the median, and up to 1.0.", "HSE06 with spin–orbit coupling isn't set up here for magnets.", "The remaining notes are on the crystal's structure and ground state.", "r²SCAN leaves the 4f electron of trivalent Ce at the Fermi level, which can make an insulator a metal. A partly filled 4f shell has several states in r²SCAN, and a calculation can end in one that is up to 0.1 eV per atom above the lowest.", "r²SCAN+rVV10 can give a metal moments that are too large, or that the real one lacks, and can choose the wrong order."], "caution": "The crystal's structure or ground state is in some doubt; see the notes after the results.", "structure": {"cell": {"a": 7.517, "b": 4.275, "c": 8.745, "beta": 107.35}, "sites": [["Cs", "1a", 0, 0, 0], ["Cs", "1e", 0.5, 0.5, 0], ["Tl", "1f", 0, 0.5, 0.5], ["Ce", "1g", 0.5, 0, 0.5], ["Se", "2m", 0.2265, 0, 0.6864], ["Se", "2n", 0.2778, 0.5, 0.3052]], "relaxed_in": "r²SCAN+rVV10", "starting_structure": "a calculated one from the Alexandria database"}, "values": {"band_gap_eV": 0.66, "gap_type": "direct", "least_direct_gap_eV": 0.66, "band_gap_with_spin_orbit_eV": null, "sizes_of_the_largest_moments_within_atomic_spheres_μB": {"Ce": 0.99}}, "ground_state": {"method": "r²SCAN+rVV10", "program": "dft", "energy_above_hull_meV_per_atom": 86, "band_gap_eV": 0.0, "band_gap_with_spin_orbit_eV": 0.0, "magnetic_order": "antiferromagnetic", "kind_of_order_is_decided_in_this_method": false}, "notes_on_the_results": {"notes": ["The structure was relaxed as a metal's, since r²SCAN+rVV10 leaves it no gap.", "The remaining notes are on the crystal's structure and ground state.", "The magnetic order is undecided, since the states that were compared may fill their orbitals differently.", "Spin–orbit coupling takes the ground state's density of states at the Fermi level from 0.83 to 1.03 per eV per atom. So large a change may come from a sharp peak, and is then unreliable."]}, "run_times": {"this_property": ["HSE06 single point with band energies, with its SCF unconverged, 2 runs (16 atoms, 30 k-points, spin-polarised): 61 s (bands at 5 k-points) and 71 s (bands at 10 k-points) on 32 vCPUs (AMD EPYC).", "HSE06 single point with band energies, 3 runs (16 atoms, 30 k-points, spin-polarised): from 7.7 min to 17 min (both of those: bands at 10 k-points) on 32 vCPUs (AMD EPYC), summing to 39 min.", "PBEsol+U single point, 2 runs (16 atoms, 6 k-points, spin-polarised): 8 s to 2.2 min each on 4 vCPUs (AMD EPYC).", "PBEsol+U search for the lowest filling of the orbitals (16 atoms, 6 k-points, spin-polarised, light settings): 33 s on 4 vCPUs (AMD EPYC).", "Together these used 22 vCPU-hours."]}}